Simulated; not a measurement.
{"title": "Dissociative adsorption, on bare Ru(0001): Si₂H₆ dissociates at its bond to SiH₃", "sort": "dissociative adsorption", "process": "Steps of this sort occur in chemical vapour and atomic layer deposition. These molecules and this surface are one of many combinations that were calculated for comparison, and need not be a working process.", "equation": "Si₂H₆ → SiH₃* + SiH₃*", "notation": "A star marks what is bound to the surface. SiH₃ is silyl.", "surface": "bare Ru(0001)", "molecules": ["Si₂H₆, disilane"], "series": [{"series": "on several surfaces: Si₂H₆ dissociates at its bond to SiH₃", "what_changes": "the surface", "here": "bare Ru(0001)"}, {"series": "on bare Ru(0001): SiH₃L dissociates at its bond to L", "what_changes": "the ligand L", "here": "SiH₃"}], "method": {"slab": "The slab was cut from the bulk crystal, with 4 atomic layers. The lowest 2 are held at the bulk's places. The cell has r²SCAN+rVV10's own lattice constants. For this record DFT relaxed all but the 32 held atoms of the slab's 64 (Ru₆₄), in a periodic cell of 10.79 by 10.79 Å at 120° (1.01 nm²) that is 25 Å high.", "dft": "Plane-wave PAW DFT in our DFT code, with a cutoff of 510 eV (around which the plane waves fade out), a 3×3 mesh of k-points shifted from Γ by 0.5 and 0.5 of a step, Gaussian smearing of 0.2 eV and a dipole correction. Each gas is one molecule in a box, at the same cutoff. Structures were converged on r²SCAN+rVV10's own forces, to 0.03 eV/Å unless a doubt says otherwise, by our optimiser, in which a learned potential only chooses the next point. Each energy is then a single point with a search for lower electronic states, magnetic ones included. The values in rev-vdW-DF2 and RPBE are such single points on r²SCAN+rVV10's structures, and not those methods' own minima or saddles. RPBE has no dispersion term, so can put a state that dispersion binds, as it does a large adsorbed molecule, far too high.", "search": "Paths were searched with the potential PET-MAD (PET-MAD-S 1.6, learned from r²SCAN without spin), with D3(BJ) added. From 4 choices of reacting atoms it relaxed 240 poses with the bonds half made, tried to climb from 13 of them to saddles, and drove the bonds from 30 other starts, and found 14 paths, repeats included. The choices were of these sorts: over one Ru atom; with the molecule's Si brought to a Ru atom bonded to nine Ru, and its Si to a Ru atom bonded to nine Ru; with only the ligand brought to a Ru atom bonded to nine Ru. A second learned potential made 70 further searches for saddles and relaxed 200 poses of the adsorbed gas. One of the lowest paths was then tried in DFT. A path, or another reaction altogether, may exist.", "zero_point_terms": "They are harmonic, from the vibrations of 9 atoms at and around the reacting bonds, with all the others held. Each is for r²SCAN+rVV10's own states, and needn't suit a method whose value is between others.", "warnings": "The optimiser's points go through the program's interface for dynamics, which can warn of a trajectory's energy whenever the search jumps to an unrelated structure. A real change of electronic state at a given structure shows against its single point, and is then listed as a doubt."}, "known_errors": ["This sort of step missed our check against measurements. Against 10 barriers from the gas to the dissociation of H₂, CH₄ and NH₃ on elemental metals, derived from experiments, r²SCAN+rVV10 was off by 0.34 eV on average (55% of their mean size), and too low in 9. Of 24 differences over 0.3 eV between those cases, r²SCAN+rVV10 had the right sign in 24, and was off by 0.26 eV (35%) on average. Most of the references are for a rigid face, where ours relaxes. That of H₂ on Ru is on the way in from the gas, where ours is a later saddle. No precursor was checked.", "In 97 random steps of this kind, searched with one potential, a second search with twice the tries found a path more than 0.1 eV lower, or one with no barrier, in 16, where barriers averaged 0.9 eV. Three slower ones hadn't ended, and neither search can find a mechanism that wasn't among its routes.", "On our structures, mostly of non-metals, VASP's single points repeated 133 of r²SCAN+rVV10's barriers to 0.008 eV on average (1% of their mean size), and 159 reaction energies to 0.012 eV (1%). A finer k-mesh moved such values by under 0.01 eV on average (under 1%), and by 0.17 eV at most.", "Energies are electronic ones, extrapolated to no smearing, with no zero-point, thermal or entropy terms and no spin–orbit coupling. They hold for this slab and coverage, and the slab's size wasn't varied for this case."], "doubts": ["Some of these results are doubtful; see the notes after them."], "reacting_bonds": {"where_the_product's_search_began": "over one Ru atom", "bonds_to_break": ["Si65–Si69"], "pairs_that_the_search_drew_together": ["Si65–Ru55", "Si69–Ru55"]}, "outcome": "No path for this step was found, so the barrier is unknown. One search ended thus: “It reacted in another way first.” The product is the lowest that a separate search with the potential found, relaxed by DFT.", "values": [{"quantity": "barrier", "definition": "No path was found.", "eV": null}, {"quantity": "reaction energy, with further reactions", "definition": "The energy of the surface after the step less that of the reactants apart. It's negative where the step releases energy. It isn't that of the equation as written, since other bonds have changed too (in the surface after the step, Ru50–Si69, Ru50–H71, Ru54–Si69, Ru54–H70, Ru56–Si65, Ru56–H67, Ru60–Si65 and Ru60–H66 formed, and Si65–H66, Si65–H67, Si69–H70 and Si69–H71 parted).", "eV": {"r²SCAN+rVV10": -5.98, "rev-vdW-DF2": -5.17, "RPBE": -3.87}, "agreement": "The slab's 2 methods with dispersion agree on the sign, and span 0.81 eV, or 14% of r²SCAN+rVV10's value. RPBE, without dispersion, has the same sign as r²SCAN+rVV10.", "zero_point_term_to_add_eV": {"r²SCAN+rVV10": -0.1}}], "states": {"about": "All of these are r²SCAN+rVV10's, unless a key names another method. An atom's number is its place in the cell, and a bonded neighbour is any atom within about 1.3 times the sum of the covalent radii, which at a saddle can be a mere contact. Energies count from the surface before the step, with any arriving gas far away. Stiff vibrations are the harmonic ones above 1300 cm⁻¹, of the atoms around the reacting bonds alone. Bader's charges are left out where their basins were doubtful, and on a slab with covalent bonds between like atoms, where their signs can mislead. Löwdin's are on another scale, and are too positive by the electrons that their orbitals miss, as their mean shows. Where a molecule has no bound empty level, its LUMO is a state of its box. A d band's centre is taken from 10 eV below the Fermi level to 5 eV above. The dipole is the whole cell's, and is positive where its positive end is on top.", "in_order": [{"state": "the surface before the step", "is": "a minimum", "bonded_neighbours_Å": {"Ru55": "9 Ru at 2.57 to 2.70"}, "bader_charges_e": {"Ru55": -0.06}, "loewdin_charges_e": {"Ru55": 0.1, "mean of all atoms": 0.14}, "work_function_eV": 5.15, "d_band_centres_from_the_fermi_level_eV": {"Ru55": -1.65}, "dipole_e_Å": 0.02}, {"state": "the arriving gas", "is": "a molecule of Si₂H₆", "lengths_Å": {"Si65–Si69": 2.33}, "stiff_vibrations_per_cm": [2207, 2215, 2216, 2216, 2226, 2226], "bonded_neighbours_Å": {"Si65": "H66 1.48, H67 1.48, H68 1.48, Si69 2.33", "Si69": "H72 1.48, H70 1.48, H71 1.48, Si65 2.33"}, "loewdin_charges_e": {"Si65": 0.4, "Si69": 0.4, "mean of all atoms": 0.05}, "homo_lumo_gap_eV": {"r²SCAN+rVV10": 7.19}}, {"state": "the surface after the step", "is": "a minimum", "energy_eV": -5.98, "lengths_Å": {"Si65–Si69": 3.13, "Si65–Ru55": 2.31, "Si69–Ru55": 2.33}, "stiff_vibrations_per_cm": [1726, 1728, 1808, 1809, 2203, 2212], "bonded_neighbours_Å": {"Ru55": "Si65 2.31, Si69 2.33, 9 Ru at 2.64 to 2.79", "Si65": "H68 1.48, H67 1.81, H66 1.81, Ru55 2.31, Ru60 2.37, Ru56 2.38", "Si69": "H72 1.48, H70 1.89, H71 1.89, Ru55 2.33, Ru54 2.35, Ru50 2.35"}, "bader_charges_e": {"Ru55": -0.5, "Si65": 1.71, "Si69": 1.65, "sum over the atoms from the gas": 0.68}, "loewdin_charges_e": {"Ru55": 0.11, "Si65": 0.25, "Si69": 0.22, "mean of all atoms": 0.13}, "work_function_eV": 4.6, "dipole_e_Å": 0.3, "other_bonds_since_the_reactants": "Ru50–Si69, Ru50–H71, Ru54–Si69, Ru54–H70, Ru56–Si65, Ru56–H67, Ru60–Si65 and Ru60–H66 formed, and Si65–H66, Si65–H67, Si69–H70 and Si69–H71 parted"}]}, "structures": {"about": "Positions in Å of the reacting groups and the atoms that hold them, with the vacuum along +z. The slab is periodic in its plane, so two bonded atoms may be printed a cell apart. The minima and saddles are r²SCAN+rVV10's.", "the surface before the step": "Ru50 0.00 3.12 12.30; Ru54 2.69 3.12 12.30; Ru55 1.35 5.45 12.30; Ru56 0.00 7.79 12.30; Ru60 2.69 7.79 12.30", "the surface after the step": "Ru50 -0.08 3.07 12.39; Ru54 2.77 3.07 12.39; Ru55 1.35 5.47 12.38; Ru56 -0.05 7.82 12.38; Ru60 2.74 7.82 12.38; Si65 1.34 7.00 14.12; H66 2.83 8.03 14.05; H67 -0.14 8.03 14.05; H68 1.34 6.97 15.60; Si69 1.35 3.87 14.07; H70 2.93 2.85 14.03; H71 -0.24 2.84 14.03; H72 1.34 3.87 15.56"}, "notes_on_the_results": {"doubts": ["Off the path, the search met a minimum at -6.01 eV in r²SCAN+rVV10, in which bonds have already changed (Ru50–Si65, Ru50–H67, Ru51–Si69, Ru51–H71, Ru54–Si65, Ru54–H68, Ru56–Si69 and Ru56–H72 formed, and Si65–H67, Si65–H68, Si69–H71 and Si69–H72 parted). So there may be an easier way, and no value counts from it.", "By the surface after the step, Ru50–Si69, Ru50–H71, Ru54–Si69, Ru54–H70, Ru56–Si65, Ru56–H67, Ru60–Si65 and Ru60–H66 formed, and Si65–H66, Si65–H67, Si69–H70 and Si69–H71 parted too. The equation doesn't show that, and the energies include it."]}, "run_times": ["search for the step's paths with the learned potential PET-MAD and D3(BJ), 2 runs (72 atoms): 1,077 to 2,638 s each on 16 vCPUs (AMD EPYC).", "first guesses at the step's saddles with the learned potential PET-MAD and D3(BJ), 2 runs (72 atoms): 227 to 349 s each on 16 vCPUs (AMD EPYC, Intel Xeon).", "searches for saddles and their ends with a learned potential, and not DFT, 4 runs (72 atoms): 2 to 79 s each on one shared H100.", "relaxations with a learned potential, and not DFT, 3 runs (72 atoms): 28 to 34 s each on one shared H100.", "checks of the proposed structures with the learned potential PET-MAD and D3(BJ), 3 runs (72 atoms): 17 to 62 s each on 8 vCPUs (AMD EPYC, Intel Xeon).", "r²SCAN+rVV10 relaxation in our DFT code, with the learned potential PET-MAD choosing the steps, 7 runs (64 to 72 atoms): 105 to 444 s each on 16 vCPUs (AMD EPYC, AMD EPYC 9755).", "r²SCAN+rVV10 single point in our DFT code, with a search for lower electronic states, 7 runs (64 to 72 atoms): 550 to 1,496 s each on 16 vCPUs (AMD EPYC, Intel Xeon, Intel Xeon Platinum 8488C).", "r²SCAN+rVV10 relaxation of a molecule in our DFT code, with the learned potential PET-MAD choosing the steps (8 atoms): 28 s on 8 vCPUs (AMD EPYC).", "r²SCAN+rVV10 single point of a molecule in our DFT code, with a search for lower electronic states (8 atoms): 34 s on 8 vCPUs (AMD EPYC).", "r²SCAN+rVV10 search for saddles and their ends in our DFT code, with the learned potential PET-MAD choosing the steps, 2 runs (72 atoms): 1,947 to 4,095 s each on 16 vCPUs (AMD EPYC, AMD EPYC 9755).", "search for the lowest product with the learned potential PET-MAD and D3(BJ) (72 atoms): 262 s on 16 vCPUs (AMD EPYC).", "rev-vdW-DF2 single point of a molecule in our DFT code, with a search for lower electronic states (8 atoms): 33 s on 8 vCPUs (Intel Xeon).", "RPBE single point of a molecule in our DFT code, with a search for lower electronic states (8 atoms): 13 s on 8 vCPUs (AMD EPYC).", "rev-vdW-DF2 single point in our DFT code, with a search for lower electronic states, 2 runs (64 to 72 atoms): 236 to 333 s each on 16 vCPUs (AMD EPYC).", "RPBE single point in our DFT code, with a search for lower electronic states, 2 runs (64 to 72 atoms): 264 to 359 s each on 16 vCPUs (AMD EPYC).", "r²SCAN+rVV10 force constants by finite differences in our DFT code, 2 runs (64 to 72 atoms): 195 to 1,259 s each on 16 vCPUs (AMD EPYC).", "r²SCAN+rVV10 force constants by finite differences in our DFT code (8 atoms): 283 s on 8 vCPUs (Intel Xeon)."]}